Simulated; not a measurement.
{"formula": "PbB2Br8", "space_group": "C2/c", "property": "orbital make-up of the electronic states", "method": {"name": "r²SCAN+rVV10, with Löwdin's projections of the states", "program": "our DFT code", "known_error": "In our tests on 61 crystals, our DFT code and VASP agreed within 0.05 eV on a centre and 1 point on a share nine times in ten, but another choice of orbitals often changes a share by 10 to 60% of itself, and typically moves a centre by 0.1 eV, or by 0.3 for an early metal's d and 0.7 for a metal's p."}, "notes": ["Our DFT code projects the states on free atoms' orbitals, made orthogonal by Löwdin's method, and our own script averages over energy, so counts and shares are approximate.", "A shell's centre is the mean energy of the middle 80% of its filled states, over all its element's atoms, and its marks are the means around their 10% and 90% points. Its count includes its share of the bonds, so a formally empty shell has one too.", "Energies are from the valence-band top, and states are counted down to −17 eV. A shell may have gaps between its marks, so its centre is a mean and needn't be a level. Weight in a distant band can pull a mark far out, and the centre too.", "The shares of the highest filled and the lowest empty state are means over any states that are degenerate with them. Those within 0.3 eV can differ, since a flatter band nearby can outweigh that state.", "The rest of the states lies in shells that aren't named, such as most elements' outer s, or in no orbital, as between the atoms.", "These states are calculated without spin–orbit coupling, which would split Br 4p and Pb 6p.", "The remaining notes are on the crystal's structure and ground state.", "Without spin–orbit coupling, the gap in r²SCAN+rVV10 of a halide of Tl or Pb is typically about 10% too narrow.", "With spin–orbit coupling a gap in r²SCAN+rVV10 is usually too narrow, so it needn't be nearer the real one than the gap without."], "values": {"filled_shells": {"Pb 6s": {"electrons_per_atom": 2.0, "centre_eV": -6.67, "lower_mark_eV": -7.5, "upper_mark_eV": -1.1}, "Pb 6p": {"electrons_per_atom": 1.3, "centre_eV": null, "lower_mark_eV": null, "upper_mark_eV": -1.4}, "B 2p": {"electrons_per_atom": 2.2, "centre_eV": null, "lower_mark_eV": null, "upper_mark_eV": -3.2}, "Br 4p": {"electrons_per_atom": 5.2, "centre_eV": -1.85, "lower_mark_eV": -4.8, "upper_mark_eV": -0.3}}, "shares_within_0.3_eV_of_the_valence_band_top_percent": {"Br 4p": 98, "Pb 6s": 1, "the rest": 1}, "shares_within_0.3_eV_of_the_conduction_band_bottom_percent": {"Pb 6p": 67, "Br 4p": 19, "B 2p": 4, "the rest": 11}, "shares_of_the_highest_filled_state_percent": {"Br 4p": 98, "Pb 6s": 1, "the rest": 1}, "shares_of_the_lowest_empty_state_percent": {"Pb 6p": 66, "Br 4p": 17, "B 2p": 5, "the rest": 11}}, "structure": {"cell": {"a": 16.505, "b": 9.493, "c": 10.217, "beta": 126.77}, "sites": [["Pb", "4e", 0, 0.0333, 0.25], ["B", "8f", 0.0997, 0.2587, 0.0615], ["Br", "8f", 0.0502, 0.1912, 0.5828], ["Br", "8f", 0.1109, 0.4445, -0.0087], ["Br", "8f", 0.1459, 0.2634, 0.297], ["Br", "8f", 0.1857, 0.1126, 0.0501]], "relaxed_in": "r²SCAN+rVV10", "starting_structure": "a calculated one from the Alexandria database"}, "ground_state": {"method": "r²SCAN+rVV10", "program": "our DFT code", "energy_above_hull_meV_per_atom": 26, "magnetic_order": "none"}, "notes_on_the_results": {"notes": ["Part of Pb 6p lies far down, among the s bands, which pull its lower mark down to −13.7 eV, and can pull its centre too, which comes out at −3.68 eV, so neither is given as a value.", "Part of B 2p lies far down, among the s bands, which pull its lower mark down to −14.4 eV, and can pull its centre too, which comes out at −6.48 eV, so neither is given as a value."]}, "run_times": {"this_property": ["Our DFT code, r²SCAN+rVV10 single point with density of states (22 atoms, 4×4×4 k-mesh, 8×8×8 k-mesh for the density of states): 2.0 min on 16 vCPUs (Intel Xeon)."]}}